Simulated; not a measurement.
{"formula": "Rb2Ba2US6", "space_group": "C2/m", "property": "band gap", "method": {"name": "HSE06, without phonons or spin–orbit coupling, but for the values that name the coupling", "program": "dft", "known_error": "In our three tests on gaps that end in an empty f level, HSE06 without spin–orbit coupling lay 0 to 1.1 eV above the measured optical gap."}, "notes": ["The change that spin–orbit coupling makes to the gap is from HSE06 made self-consistent with it.", "Coordinates of k are in the reciprocal axes of the conventional cell."], "structure": {"cell": {"a": 7.744, "b": 12.823, "c": 7.937, "beta": 109.13}, "sites": [["Rb", "4g", 0, 0.1782, 0], ["Ba", "4h", 0, 0.3381, 0.5], ["U", "2c", 0, 0, 0.5], ["S", "4i", 0.2019, 0, 0.3009], ["S", "8j", 0.2059, 0.1425, 0.6954]], "relaxed_in": "r²SCAN+rVV10", "starting_structure": "a calculated one from the Alexandria database"}, "values": {"band_gap_eV": 2.4, "gap_type": "direct", "valence_top_at": "zone-boundary point k = (0.5, 0.5, −0.5)", "conduction_bottom_at": "zone-boundary point k = (0.5, 0.5, −0.5)", "least_direct_gap_eV": 2.4, "band_gap_with_spin_orbit_eV": 2.17, "gap_type_with_spin_orbit": "indirect, but nearly direct", "least_direct_gap_with_spin_orbit_eV": 2.19}, "ground_state": {"method": "r²SCAN+rVV10", "program": "dft", "energy_above_hull_meV_per_atom": 66, "band_gap_eV": 1.23, "band_gap_with_spin_orbit_eV": 1.07, "magnetic_order": "none"}, "notes_on_the_results": {"notes": ["The conduction bands are as low at the zone-boundary point k = (0, 1, 0.5), to within 0.01 eV."]}, "run_times": {"this_property": ["HSE06 single point with band energies, 2 runs (11 atoms): 83 s (18 k-points, bands at 2 k-points) and 3.9 min (45 k-points, bands at 5 k-points) on 16 vCPUs (Intel Xeon).", "HSE06+SOC single point with band energies (11 atoms, 18 k-points, bands at 2 k-points): 9.7 min on 16 vCPUs (Intel Xeon).", "Together these used 4.0 vCPU-hours."]}}